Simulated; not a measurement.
{"formula": "Y2ScGa", "space_group": "P4/mmm", "property": "optical response and colour of a metal", "method": {"name": "r²SCAN", "program": "dft", "known_error": "In our tests on 21 metals, its reflectance near 633 nm missed the measured one by 4 percentage points in the median, but by 19 to 28 in copper, TiN and AuAl₂, and in an earlier test by 38 in VN."}, "notes": ["The spectrum is that of independent particles, without local fields or spin–orbit coupling. The free electrons' damping isn't calculated, but taken as 0.1 eV. The transitions between bands are smeared by 0.1 eV, and their lifetimes, which would smooth peaks and dips, are left out.", "A reflectance is a flat surface's at normal incidence, and the colour is that of its mirror reflection in daylight. They and ε are means over polarisations. The film is free-standing and has that mean ε, and the sunlight is AM1.5G. The sphere is far smaller than the wavelength, and a value for a range is a mean over photon energy. The dip is the lowest clear local minimum from 390 to 750 nm, and its place is only rough.", "These are the figures of the magnetic order that is given, and can change much with that order. The plasma energy and colour can be far off if the moments are false.", "The lowest plasmon is taken as the first energy at which ε₁ rises through zero with an ε₂ under 2, or under 5 if that zero is sharp. The strongest peak of energy loss can lie far higher. Over 8 eV ε₁ often grazes zero, so the plasmon can be many eV wide, and another zero could have counted. Its energy hasn't been tested against measurement.", "The remaining notes are on the crystal's structure and ground state.", "r²SCAN can give a metal moments that are too large, or that the real one lacks, and can choose the wrong order."], "structure": {"cell": {"a": 3.551, "c": 8.355}, "sites": [["Y", "2g", 0, 0, 0.2843], ["Sc", "1c", 0.5, 0.5, 0], ["Ga", "1d", 0.5, 0.5, 0.5]], "relaxed_in": "r²SCAN", "starting_structure": "a calculated one from the Alexandria database"}, "values": {"unscreened_plasma_energy_of_free_electrons_eV": 2.62, "least_unscreened_plasma_energy_over_polarisations_eV": 1.56, "polarisation_of_plasmon_and_onset": "across c", "lowest_plasmon_eV": 12.98, "interband_onset_eV": null, "reflectance_percent": {"450 nm": 52, "550 nm": 50, "633 nm": 49, "650 nm": 49}, "permittivity_at_633_nm": {"ε1": 3.0, "ε2": 17}, "dip_in_reflectance": {"wavelength_nm": 660, "reflectance_percent": 48}, "interband_ε2": {"0.5 eV": 34, "0.75 eV": 34, "1 eV": 32, "1.25 eV": 25, "1.5 eV": 23, "2 eV": 18, "3 eV": 13, "5 eV": 4.9}, "colour_CIELAB": {"L*": 76, "a*": 1, "b*": -2, "C*": 2}, "sunlight_absorbed_by_an_opaque_piece_percent": 46, "daylight_through_a_10_nm_film_percent": 26, "width_of_hyperbolic_range_eV": 0.0, "absorption_of_a_small_sphere_in_water_um2_per_um3": {"400 to 700 nm": 16, "700 to 1350 nm": 5.8}, "mean_interband_ε2_from_800_to_2500_nm": 30}, "ground_state": {"method": "r²SCAN", "program": "dft", "energy_above_hull_meV_per_atom": 122, "magnetic_order": "antiferromagnetic"}, "notes_on_the_results": {"notes": ["The free electrons' plasma energy is 2.62 eV (3.0 across c and 1.6 along c). The plasmon is given for light polarised across c, where the crystal conducts best. That polarisation's ε₁ first rises through zero at 0.46 eV, but with an ε₂ of 32 that is too damped to count as a plasmon. The lowest zero that is sharp, or has little loss, is the plasmon at 12.98 eV.", "Up to 8 eV, the mean ε₂ of the transitions between bands has a local peak of 37 at 0.6 eV. For light polarised across c, the ε₂ of the transitions between bands is already over 1 at 0.3 eV, the lowest energy that is looked at, so no onset is given. A clear window, in which it stays under 1 just above the plasmon, is looked for only where the plasmon lies under 5 eV.", "The absorption of a small sphere of it in water has no strong, clear peak between 0.5 and 5 eV, but rises to 95 μm² per μm³ by 5 eV. The sphere's plasmon needs ε₁ near −3.5 and a small ε₂.", "From 1.24 eV to 1.69 eV, ε₁ is negative for one polarisation and positive for another, and that is the widest of several such stretches. But to count as hyperbolic it has to be larger in size than ε₂ in both, and no such range is 0.05 eV wide. Within that stretch it comes nearest at 1.48 eV, where ε is −2.1 + 22i across c and 8.4 + 29i along c."]}, "run_times": {"this_property": ["r²SCAN single point with independent-particle optics (8 atoms, 1,014 k-points, 507-point k-mesh for the optics, 137 bands, k·p interpolation between the k-points, spin-polarised): 70 s on 16 vCPUs (Intel Xeon)."]}}